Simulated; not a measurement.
{"formula": "Ca2RhPdZn", "space_group": "Imm2", "property": "orbital make-up of the electronic states", "method": {"name": "r²SCAN, with Löwdin's projections of the states", "program": "our DFT code", "known_error": "In our tests on 61 crystals, our DFT code and VASP agreed within 0.05 eV on a centre and 1 point on a share nine times in ten, but another choice of orbitals often changes a share by 10 to 60% of itself, and typically moves a centre by 0.1 eV, or by 0.3 for an early metal's d and 0.7 for a metal's p."}, "notes": ["Our DFT code projects the states on free atoms' orbitals, made orthogonal by Löwdin's method, and our own script averages over energy, so counts and shares are approximate.", "A shell's centre is the mean energy of the middle 80% of its filled states, over all its element's atoms, and its marks are the means around their 10% and 90% points. Its count includes its share of the bonds, so a formally empty shell has one too.", "In our tests against measurement (in arXiv:1505.05245 and arXiv:2007.11150), r²SCAN put the d states of Zn and Cd 1.6 to 3.2 eV too high.", "Energies are from the Fermi level, and states are counted down to −12 eV, or −17 for Zn 3d. A shell may have gaps between its marks, so its centre is a mean and needn't be a level. Weight in a distant band can pull a mark far out, and the centre too.", "Densities of states are of both spins, and are converged to about 5%, except beside narrow peaks and in dips. Those at the Fermi level are averaged over about 0.1 eV, so beside a steep edge they take in its tail.", "The empty d shell of Ca is projected on for the shares, and not for the counts.", "The d shell of Ca is wide enough to take in part of the neighbours' states, so its weight at the Fermi level can be too high."], "caution": "Some of these results are doubtful; see the notes after them.", "structure": {"cell": {"a": 4.139, "b": 8.659, "c": 5.747}, "sites": [["Ca", "4d", 0, 0.2995, 0], ["Rh", "2a", 0, 0, 0.259], ["Pd", "2a", 0, 0, 0.7407], ["Zn", "2b", 0, 0.5, 0.5133]], "relaxed_in": "r²SCAN", "starting_structure": "a calculated one from the Open Quantum Materials Database"}, "values": {"filled_shells": {"Rh 4d": {"electrons_per_atom": 9.0, "centre_eV": -1.82, "lower_mark_eV": -3.3, "upper_mark_eV": -1.0}, "Pd 4d": {"electrons_per_atom": 9.6, "centre_eV": -3.03, "lower_mark_eV": -3.7, "upper_mark_eV": -1.9}, "Zn 3d": {"electrons_per_atom": 10.0, "centre_eV": -7.14, "lower_mark_eV": -7.2, "upper_mark_eV": -7.0}}, "states_at_the_fermi_level_per_eV_per_atom": 0.35, "mean_states_per_eV_per_atom_in_ranges_from_the_fermi_level": {"−1.5 to 0 eV": 0.65, "−0.3 to 0 eV": 0.35, "0 to 0.3 eV": 0.37, "0 to 1.5 eV": 0.45}, "shares_at_the_fermi_level_percent": {"Ca 3d": 25, "Rh 4d": 20, "Pd 4d": 6, "Zn 3d": 1, "the rest": 48}, "states_at_the_fermi_level_per_eV_per_atom_of_its_element": {"Ca 3d": 0.22, "Rh 4d": 0.36, "Pd 4d": 0.1, "Zn 3d": 0.01}}, "ground_state": {"method": "r²SCAN", "program": "our DFT code", "energy_above_hull_meV_per_atom": 0, "magnetic_order": "none"}, "notes_on_the_results": {"notes": ["Within 1.5 eV of the Fermi level the density of states, per eV and atom and averaged over about 0.1 eV, is highest (1.35) at the lower end of that range. Within 1.5 eV of the Fermi level it is lowest (0.35) at −0.15 eV.", "The rest of the states lies in shells that aren't named, such as most elements' outer s, or in no orbital, as between the atoms. At the Fermi level it is so large that the named shells are a poor description. Most metals' empty p shells aren't projected on, so their neighbours' counts and shares take in part of that weight."]}, "run_times": {"this_property": ["Our DFT code, r²SCAN single point with density of states, 2 runs (5 atoms, 11×11×11 k-mesh, 20×20×20 k-mesh for the density of states): 49 to 50 s each on 16 vCPUs (AMD EPYC).", "Of these, the runs added for the analysis of the shells (methods run: r²SCAN) used 13 vCPU-minutes.", "Of these, the runs added for the analysis of the Fermi level (methods run: r²SCAN) used 13 vCPU-minutes.", "A calculation may also rest on runs that weren't added for it."]}}